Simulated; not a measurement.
{"formula": "BaIrZn3", "space_group": "P4/nmm", "property": "plasma frequency and Fermi velocity", "method": {"name": "r²SCAN", "program": "The DFT code and BoltzTraP2 26.3.1", "known_error": "In our tests on 28 metals, its plasma frequencies missed the measured ones by 13% in the median and were mostly too high, most of all in the magnets Fe and FeSn, at 1.7 and 2.6 times the measured."}, "notes": ["BoltzTraP2 interpolated the bands from 612 irreducible k-points. The sums over the Fermi surface are at 300 K, without spin–orbit coupling. The plasma frequency is Drude's, unscreened. All electrons are taken to have one mean free path λ, which isn't calculated. Correlations that make electrons heavier are left out."], "caution": "The crystal's structure or ground state is in some doubt; see the notes after the results.", "values": {"plasma_frequency_eV": 4.42, "rms_fermi_velocity_1e5_m_per_s": 5.81, "resistivity_times_mean_free_path_1e-16_ohm_m2": 16.9, "lowest_plasma_frequency_eV": 4.22, "highest_plasma_frequency_eV": 4.52, "resistivity_times_mean_free_path_along_best_axis_1e-16_ohm_m2": 16.7, "resistivity_times_mean_free_path_along_worst_axis_1e-16_ohm_m2": 17.3}, "structure": {"origin_choice": 2, "cell": {"a": 6.885, "c": 4.869}, "sites": [["Ba", "2a", 0.75, 0.25, 0], ["Ir", "2c", 0.25, 0.25, 0.4856], ["Zn", "2c", 0.25, 0.25, 0.9858], ["Zn", "4e", 0, 0, 0.5]], "relaxed_in": "r²SCAN", "starting_structure": "a calculated one from the Open Quantum Materials Database"}, "ground_state": {"method": "r²SCAN", "program": "dft", "energy_above_hull_meV_per_atom": 0, "magnetic_order": "none"}, "notes_on_the_results": {"notes": ["The plasma frequency is 4.52 eV in the ab plane and 4.22 along c, with a root mean square of 4.42. On their own k-mesh, these sums have 0.51 states per eV and atom at the Fermi level.", "The resistivity times λ is 16.7 × 10⁻¹⁶ Ω m² in the ab plane and 17.3 along c, with a harmonic mean of 16.9.", "The remaining notes are on the crystal's structure and ground state.", "The crystal's relaxation moved far from the starting structure."]}, "run_times": {"this_property": ["r²SCAN single point with band energies (10 atoms, 180 k-points, bands at 42 k-points): 24 s on 4 vCPUs (Intel Xeon).", "r²SCAN single point with band energies, 6 runs (10 atoms, 180 k-points): from 13 s (bands at 320 k-points) to 36 s (bands at 612 k-points) on 16 vCPUs, summing to 2.4 min.", "BoltzTraP2, band interpolation and Boltzmann transport, 4 runs (10 atoms, 6 bands): from 6 s (42 irreducible k-points) to 10 s (231 irreducible k-points) on 4 vCPUs (AMD EPYC), summing to 33 s.", "Together these used 42 vCPU-minutes."]}}